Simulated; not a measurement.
{"formula": "Sm2CoScO6", "space_group": "P2_1/c", "property": "relaxed structure and formation energy", "method": {"name": "r²SCAN+U (U = 2.3 eV on Co)", "program": "our DFT code", "known_error": "On oxides and halides with a U in our tests, it missed measured formation enthalpies by 0.03 eV per atom and volumes by 1% on average. Its competing phases and elements may have used any of our builds. Put on one zero, their energies agreed within 0.13 meV per atom in nine of ten, but about one magnetic run in fifty ended in another state."}, "notes": ["A learned potential took the relaxation's first steps, and DFT finished it. No distortion of lower symmetry was looked for, except any that an order of spins or orbitals brings, so the crystal may be unstable against one.", "The hull is built from a list of measured and predicted phases of these elements, in the same method. Most of those were relaxed by a learned potential and then loosely by DFT, which in a few left the potential's cell as it was.", "The energies of the metals with a U, and of O₂, F₂ and Cl₂, each have a shift that is fitted to measured formation enthalpies.", "A label such as O1 counts that element's sites, in the structure's order.", "Our list of phases has no other structure of this formula, so none was compared.", "Sm is calculated as trivalent, with its 4f electrons held in the core, so their moment and levels are left out. Its PAW file is pslibrary's, regenerated with an added f projector that was set by agreement with VASP.", "Holding 4f in the core leaves false steps in formation energy from one lanthanide to the next. In our tests against measurement, and relative to La₂O₃, the sesquioxides in plain r²SCAN are bound too weakly by 0.4 eV for each Pr, 0.25 for Nd and 0.1 for Sm, and too strongly by up to 0.1 for Tb to Er and 0.2 for Tm. Gd's and Lu's, with 4f in the valence, are 0.15 and 0.2 too weak on that scale. The steps are smaller in alloys. The energy above the hull mostly cancels these steps. A frozen 4f shell overstates the lanthanides' contraction. In our r²SCAN tests against measured cells, insulators' volumes were typically 2% too large with Pr or Nd and 1 to 2% too small with Dy to Tm, against 0.5% too large with Y, La or Lu. Sm's empty 4f level may really lie below the conduction band, and narrow the gap.", "In a compound of low-spin Fe, Co or Ni without moments, the gap in r²SCAN+U can be too wide as well as too narrow."], "structure": {"cell": {"a": 5.382, "b": 5.57, "c": 9.358, "beta": 124.6}, "sites": [["Sm", "4e", 0.2348, 0.0566, 0.7496], ["Co", "2a", 0, 0, 0], ["Sc", "2d", 0.5, 0, 0.5], ["O", "4e", 0.1429, 0.2133, 0.4501], ["O", "4e", 0.2393, 0.6965, 0.4519], ["O", "4e", 0.333, 0.027, 0.24]], "relaxed_in": "r²SCAN+U (U = 2.3 eV on Co)", "before_relaxation": {"source": "a calculated one from the Alexandria database", "space_group": "P2_1/c", "cell": {"a": 5.419, "b": 5.629, "c": 9.423, "beta": 124.51}, "sites": [["Sm", "4e", 0.2337, 0.0587, 0.7495], ["Co", "2a", 0, 0, 0], ["Sc", "2d", 0.5, 0, 0.5], ["O", "4e", 0.1405, 0.2116, 0.4486], ["O", "4e", 0.2394, 0.696, 0.4503], ["O", "4e", 0.3365, 0.0294, 0.2403]]}}, "values": {"formation_energy_eV_per_atom": -3.229, "energy_above_hull_meV_per_atom": 1, "band_gap_eV": 2.96, "gap_is_direct": false, "least_direct_gap_eV": 3.03, "density_g_per_cm3": 7.2, "volume_Å3_per_atom": 11.54, "magnetic_order_without_4f_moments": "none", "dimensions_of_bonding": 3, "is_polar": false, "nearest_neighbours_Å": {"Co–O": 1.93, "Sc–O": 2.07, "Sm–O": 2.32}, "neighbours": {"Sm": "8 O at 2.32 to 2.73 Å [1 more O at 3.15 Å]", "Co": "6 O (4 at 1.93 and 2 at 1.94 Å) [CoO₆ octahedron]", "Sc": "6 O (4 at 2.07 and 2 at 2.08 Å) [ScO₆ octahedron]", "O1": "1 Co at 1.94 Å, 1 Sc at 2.07 Å (Co–O–Sc 149°) and 3 Sm (1 at 2.36, 1 at 2.54 and 1 at 2.70 Å)", "O2": "1 Co at 1.93 Å, 1 Sc at 2.08 Å (Co–O–Sc 150°) and 3 Sm (1 at 2.35, 1 at 2.55 and 1 at 2.73 Å)", "O3": "1 Co at 1.93 Å, 1 Sc at 2.07 Å (Co–O–Sc 150°) and 2 Sm at 2.32 and 2.39 Å"}, "shortest_distances_of_other_pairs_Å": {"Sm–Co": 3.13, "Sm–Sc": 3.14, "Sm–Sm": 3.76, "Co–Sc": 3.85}, "lowest_mixture_of_other_formulas": [{"formula": "SmCoO3", "space_group": "Pnma", "share_of_atoms": 0.5, "formation_energy_eV_per_atom": -2.546, "structure_is_from": "the Materials Project"}, {"formula": "SmScO3", "space_group": "Pnma", "share_of_atoms": 0.5, "formation_energy_eV_per_atom": -3.914, "structure_is_from": "the Materials Project"}], "energy_above_that_mixture_meV_per_atom": 1}, "notes_on_the_results": {"notes": ["Through its 8 O, Sm shares faces with 1 Co and 1 Sc, edges with 4 Sm, 2 Co and 2 Sc, and corners with 6 Sm, 1 Co and 1 Sc. Through its 6 O, Co shares faces with 2 Sm, edges with 4 Sm, and corners with 2 Sm and 6 Sc. Through its 6 O, Sc shares faces with 2 Sm, edges with 4 Sm, and corners with 2 Sm and 6 Co.", "The formation energy is relative to rhombohedral Sm, Co's fitted energy, hcp Sc (ferromagnetic in r²SCAN, unlike the real metal; the moments lower that metal by about 40 meV per Sc atom) and O₂'s fitted energy.", "This is the lowest state found from six collinear starts. With the two compared states relaxed and with the full k-points, this state lies 299 meV per Co below parallel spins. Of the final runs with clear moments, the lowest is antiferromagnetic, with moments of up to 3.0 μB, and lies 292 meV per Co above the ground state.", "Occupations of the d shells' natural orbitals, out of 1 for each spin, with U = 2.3 eV on Co: Co, 1.00, 0.99 × 2, 0.32 × 2 in both spins.", "A run that starts from free atoms' orbitals, with high parallel spins, ends instead in another insulating state with moments of 3.0 μB. That lies 66 meV per atom above the lowest state that a search of the orbitals finds, with both on a starting guess that a learned potential had relaxed and DFT hadn't.", "The band gap is indirect, from the zone-boundary point k = (0.5, 0.5, −0.5) to Γ. The least direct gap lies at the zone-boundary point k = (0.5, 0.5, −0.5). Here k is in the reciprocal axes of the conventional cell."]}, "run_times": {"relaxation_and_ground_state": ["The learned potential PET-OMat, first guess at the structure, which DFT may not use (20 atoms): 8 s on 4 vCPUs (AMD EPYC).", "Our DFT code, r²SCAN+U single point, 4 runs (20 atoms): from 21 s to 38 s (both of those: 36 k-points, spin-polarised) on 4 vCPUs (Intel Xeon), summing to 1.8 min.", "Our DFT code, r²SCAN+U single point, 9 runs: from 11 s (20 atoms, 72 k-points, spin-polarised, light settings) to 1.9 min (40 atoms, 80 k-points, spin-polarised) on 16 vCPUs, summing to 5.5 min.", "Our DFT code, r²SCAN+U search for the lowest filling of the orbitals, 2 runs (20 atoms, 12 k-points, spin-polarised, light settings): 6.7 to 10 min each on 4 vCPUs (Intel Xeon).", "Our DFT code, r²SCAN+U relaxation, 4 runs: from 26 s (20 atoms, 36 k-points, spin-polarised, 6 steps) to 2.5 min (40 atoms, 16 k-points, spin-polarised, 13 steps) on 16 vCPUs (Intel Xeon), summing to 4.2 min.", "Our DFT code, r²SCAN+U single point with band energies, 2 runs (20 atoms, 168 k-points): 9 s (bands at 97 k-points) and 18 s (bands at 52 k-points) on 16 vCPUs.", "Together these used 4.0 vCPU-hours."]}}